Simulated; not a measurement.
{"formula": "SiC", "space_group": "P6_3mc", "property": "a dopant's or impurity's charge states, levels and formation energy", "of": {"defect": "Mo on Si's site", "site": ["Si", "2a", 0, 0, 0]}, "series": ["Guests on Si's site in SiC (P6_3mc)", "Mo on Si's site in different crystals"], "results": {"r²SCAN": {"method": {"name": "r²SCAN supercell at one k-point, searched from several starting structures in PBEsol, corrected for its size, and set against HSE06's band edges, with the energies of the states that are stable or nearly so from a larger supercell of 184 atoms", "program": "VASP 6.6.1 for the supercells and the alignment of the band edges, and our DFT code for the host's permittivities, gap in HSE06 and competing phases, with our own scripts for the search, the relaxations and the size correction", "known_error": "As it's run here, against 33 measured levels of 4d and 5d metals on a site (21 in Si or Ge), this method was 0.18 eV off on average, or 14% of the gap (35% at worst), and mostly too high, where guessing mid-gap is 26% off. Any that it didn't find in the gap (5) count as at its edge. That passed our mark. The tests of the method as it's run here weren't blind: the calculation, and our rules for which values count, were refined after results on those cases had been seen, though nothing was fitted to them. Formation energies were checked only for 8 interstitial 3d metals in Si, and were 0.43 eV (16%) from measured ones on average, and mostly too low.", "formation_energies": "They are VASP's, all lowered by 0.02 eV, which is our DFT code's difference from it on single points at a charge of 0, each with its own elements. That is because VASP's PAW files here are lighter."}, "values": {"host_band_gap_in_HSE06_eV": 3.14, "stable_charges": [2, 1, 0], "transition_levels": [{"charges": "+2/+1", "above_valence_band_eV": 0.8, "below_conduction_band_eV": 2.33}, {"charges": "+1/0", "above_valence_band_eV": 1.36, "below_conduction_band_eV": 1.77}], "formation_energy_with_fermi_level_at_valence_band_top_eV": {"+2": 1.37, "+1": 2.17, "0": 3.54, "-1": 6.74, "-2": 10.52}, "formation_energy_with_fermi_level_in_mid_gap_eV": 3.54, "growth_for_these_energies": {"favours_the_defect": "most", "chemical_potentials_from_elements_at_0_K_eV": {"Mo": -0.3, "Si": -0.57}, "in_equilibrium_with": ["solid MoC from the Materials Project"]}, "unpaired_electrons": {"+2": 0, "+1": 1, "0": 2}, "capture_of_a_carrier": {"charge_before": 1, "captures": "electron", "zero_phonon_line_eV": 1.77, "relaxation_energy_eV": 0.3, "mean_phonon_energy_meV": 93, "huang_rhys_factor": 3.2, "classical_barrier_to_nonradiative_capture_eV": 1.81, "emission_peak_if_radiative_eV": 1.47, "emission_width_at_300_K_eV": 0.4}}, "bader_charges": {"method": "Bader's partition of r²SCAN's density in our DFT code, on VASP's structures and spins, in units of e. They are usually much smaller than formal charges.", "by_the_cell's_charge": {"+2": {"guest": 1.8, "atom_that_it_replaces": 2.9, "nearest_neighbours": [{"element": "C", "count": 4, "mean_charge": -2.33, "in_the_perfect_crystal": -2.89}]}, "+1": {"guest": 1.66, "atom_that_it_replaces": 2.9, "nearest_neighbours": [{"element": "C", "count": 4, "mean_charge": -2.44, "in_the_perfect_crystal": -2.89}]}, "0": {"guest": 1.47, "atom_that_it_replaces": 2.9, "nearest_neighbours": [{"element": "C", "count": 4, "mean_charge": -2.55, "in_the_perfect_crystal": -2.89}]}}}, "second_code": {"method": "Our DFT code repeated the stable states in r²SCAN as single points on VASP's structures and spins, with its own PAW files and its own energies of the elements. It then searched each for a lower electronic state, with the spin free and the atoms held. The structures, the band edges, any change in a larger supercell and any hydrogen-like estimate are taken from the first calculation, so those aren't checked.", "levels_above_valence_band": {"(+2/+1)": {"VASP_eV": 0.8, "dft_eV": 0.8, "difference_as_percent_of_the_gap": -0.3}, "(+1/0)": {"VASP_eV": 1.36, "dft_eV": 1.35, "difference_as_percent_of_the_gap": -0.3}}, "formation_energy_from_the_elements_in_mid_gap": {"VASP_eV": 3.84, "dft_eV": 3.82, "difference_as_percent": -0.6}, "search_by_charge": {"+2": "It found no state more than 0.05 eV lower.", "+1": "It found no state more than 0.05 eV lower.", "0": "It found no state more than 0.05 eV lower."}}, "g0w0": {"method": "Our DFT code ran G₀W₀ from r²SCAN, without spin–orbit coupling, on the host's own cell, with a k-mesh of 6×6×2, and on the defect's closed shells, with the supercell's 96 sites and one k-point. A closed shell's quasiparticle gives the level with the atoms held, and our own code corrects that for the cell's size, taking its charge as a point. VASP's energy of the relaxation that follows is added where an electron leaves, and subtracted where one arrives. A level that takes several electrons at once is the mean of its steps. These levels weren't converged in the cell's size or checked against measurements, and a d or f level can depend strongly on the functional from which G₀W₀ starts.", "host's_gap_eV": 3.47, "levels": {"(+2/+1)": {"r²SCAN's_level_as_percent_of_HSE06's_gap": 26, "G₀W₀'s_level_above_its_valence_band_eV": 0.78, "as_percent_of_its_gap": 23, "steps": [{"from_charge": 2, "to_charge": 1, "G₀W₀'s_level_with_the_atoms_held_eV": 1.07, "r²SCAN's_relaxation_energy_eV": 0.31, "change_in_a_larger_supercell_eV": 0.02}]}}}}, "HSE06": {"method": {"name": "HSE06 supercell at one k-point, with the atoms relaxed from where r²SCAN left them after a search in PBEsol, and corrected for its size, with r²SCAN's changes of energy in a larger supercell of 184 atoms", "program": "Our DFT code, after the semilocal runs in VASP 6.6.1, with our own scripts for the search, the relaxations and the size correction", "known_error": "As it's run here, against 33 measured levels of 4d and 5d metals on a site (21 in Si or Ge), this method was 0.12 eV off on average, or 10% of the gap (32% at worst), and mostly too high, where guessing mid-gap is 26% off. Any that it didn't find in the gap (6) count as at its edge. That passed our mark. The tests of the method as it's run here weren't blind: the calculation, and our rules for which values count, were refined after results on those cases had been seen, though nothing was fitted to them."}, "values": {"host_band_gap_eV": 3.14, "stable_charges": [2, 1, 0, -1], "transition_levels": [{"charges": "+2/+1", "above_valence_band_eV": 0.55, "below_conduction_band_eV": 2.59}, {"charges": "+1/0", "above_valence_band_eV": 1.19, "below_conduction_band_eV": 1.95}, {"charges": "0/-1", "above_valence_band_eV": 3.05, "below_conduction_band_eV": 0.09}], "capture_of_a_carrier": {"charge_before": 1, "captures": "electron", "zero_phonon_line_eV": 1.95, "relaxation_energy_eV": 0.34, "mean_phonon_energy_meV": 96, "huang_rhys_factor": 3.6, "classical_barrier_to_nonradiative_capture_eV": 1.88, "emission_peak_if_radiative_eV": 1.61, "emission_width_at_300_K_eV": 0.44}}}, "DD-RSH-CAM": {"method": {"name": "DD-RSH-CAM supercell at one k-point, with the atoms relaxed from where r²SCAN left them after a search in PBEsol, and corrected for its size, with r²SCAN's changes of energy in a larger supercell of 184 atoms", "program": "Our DFT code, after the semilocal runs in VASP 6.6.1, with our own scripts for the search, the relaxations and the size correction", "known_error": "As it's run here, against 31 measured levels of 4d and 5d metals on a site (21 in Si or Ge), this method was 0.17 eV off on average, or 13% of the gap (32% at worst), and mostly too high, where guessing mid-gap is 25% off. Any that it didn't find in the gap (6) count as at its edge. That passed our mark. It gave no value for 2 more. The tests of the method as it's run here weren't blind: the calculation, and our rules for which values count, were refined after results on those cases had been seen, though nothing was fitted to them."}, "values": {"host_band_gap_eV": 3.34, "stable_charges": [2, 1, 0, -1], "transition_levels": [{"charges": "+2/+1", "above_valence_band_eV": 0.64, "below_conduction_band_eV": 2.7}, {"charges": "+1/0", "above_valence_band_eV": 1.24, "below_conduction_band_eV": 2.1}, {"charges": "0/-1", "above_valence_band_eV": 3.17, "below_conduction_band_eV": 0.17}], "capture_of_a_carrier": {"charge_before": 1, "captures": "electron", "zero_phonon_line_eV": 2.1, "relaxation_energy_eV": 0.35, "mean_phonon_energy_meV": 96, "huang_rhys_factor": 3.6, "classical_barrier_to_nonradiative_capture_eV": 2.21, "emission_peak_if_radiative_eV": 1.75, "emission_width_at_300_K_eV": 0.44}}}}, "agreement": "The functionals r²SCAN, HSE06 and DD-RSH-CAM agree that this defect can turn positive (a donor level), but not on whether it can also turn negative (an acceptor level): in r²SCAN it is stable at a charge of +2, +1 and 0; in HSE06 and DD-RSH-CAM at +2, +1, 0 and −1. A level counts here however deep it is, and needn't dope the crystal. Of the levels that can be compared, (+2/+1) differs most: r²SCAN, HSE06 and DD-RSH-CAM put it 25%, 18% and 19% of the way up their gaps, and differ by 7% of the gap. These results aren't independent: the hybrids start from r²SCAN's structures and spins, or from each other's, and try no other charge, and r²SCAN takes HSE06's band edges.", "formation_energy_from_the_elements_in_mid_gap": {"about": "The guest comes from its element at 0 K, and any atom that it replaces returns to its own, so no compound limits their chemical potentials. The Fermi level is in the middle of HSE06's gap, and each method has its own lowest charge there. The elements have r²SCAN's structures and magnetic orders in each method, but for weak moments and moves worth under 0.05 eV, and any change that r²SCAN found in a larger supercell is added in each. Unless it's noted otherwise, the r²SCAN and rev-vdW-DF2 values are VASP's, shifted by our DFT code's difference from it on single points in r²SCAN. The HSE06 value comes from the same code and supercells as its levels, with no dispersion forces. The rev-vdW-DF2 value comes from single points in VASP on r²SCAN's structures and spins, at each charge within 0.5 eV of the lowest in r²SCAN. HSE06's and rev-vdW-DF2's formation energies haven't been checked against measurements. HSE06's value rests on elemental Mo, and a hybrid is poorly suited to a metal with partly filled d bands.", "r²SCAN": {"program": "VASP, shifted towards our DFT code", "charge": 0, "energy_eV": 3.82}, "HSE06": {"program": "our DFT code", "charge": 0, "energy_eV": 3.85, "by_charge_with_fermi_level_at_valence_band_top_eV": {"+2": 2.11, "+1": 2.66, "0": 3.85, "−1": 6.9}}, "rev-vdW-DF2": {"program": "VASP, shifted towards our DFT code", "charge": 0, "energy_eV": 4.16}, "agreement": {"on_the_sign": "they agree", "spread_eV": 0.34, "spread_as_percent_of_the_mean_size": 9}}, "explaining_quantities": {"about": "These are for the first supercell, and the charges that came out stable, except those whose energy is only an estimate. Each functional relaxes from the last one's structure, and stops once it's predicted to gain under 8 meV more (16 in r²SCAN, after its first step), so distances may be a few hundredths of an Å off its own minimum, or still the last one's. One k-point can split bonds that should be equal, by as much as 6% for a soft centre in a narrow gap, and so a splitting of that size doesn't show a real distortion. A guest's move off its site may be false too. Orbitals are Kohn–Sham ones at the supercell's one k-point, which misses the band edges, and count from that functional's own valence-band top with no correction for the cell's charge, so they aren't transition levels. The nearest atoms needn't all be bonded.", "host_band_edges_on_r²SCAN's_structure_with_the_mean_potentials_aligned": {"r²SCAN": {"valence_band_top_eV": 0.0, "conduction_band_bottom_eV": 2.61}, "HSE06": {"valence_band_top_eV": -0.48, "conduction_band_bottom_eV": 2.66}}, "host_static_permittivity_in_r²SCAN_principal_values": [9.8, 9.8, 10.4], "r²SCAN": {"moments_and_shares": "within VASP's atomic spheres", "nearest_atoms_of_the_replaced_atom_Å": {"C": [1.88, 1.88, 1.88, 1.89]}, "by_charge": {"+2": {"no_atom_moved_in_this_functional": true, "nearest_atoms_Å": {"C": [1.95, 1.95, 1.95, 1.96]}, "guest_off_its_site_Å": 0.06, "largest_move_of_a_host_atom_Å": 0.09, "the_cell's_moment_μB": 0, "highest_filled_orbital": {"eV": -0.31, "percent_on_the_guest": 2}, "lowest_empty_orbital": {"eV": 0.95, "percent_on_the_guest": 71}}, "+1": {"nearest_atoms_Å": {"C": [1.99, 1.99, 2.0, 2.02]}, "guest_off_its_site_Å": 0.06, "largest_move_of_a_host_atom_Å": 0.14, "the_cell's_moment_μB": 1, "moment_on_the_guest_μB": 0.81, "highest_filled_orbital": {"eV": 0.7, "percent_on_the_guest": 71}, "lowest_empty_orbital": {"eV": 1.12, "percent_on_the_guest": 74}}, "0": {"nearest_atoms_Å": {"C": [2.04, 2.04, 2.04, 2.08]}, "guest_off_its_site_Å": 0.09, "largest_move_of_a_host_atom_Å": 0.18, "the_cell's_moment_μB": 2, "moment_on_the_guest_μB": 1.6, "highest_filled_orbital": {"eV": 1.02, "percent_on_the_guest": 75}, "lowest_empty_orbital": {"eV": 2.61, "percent_on_the_guest": 50}}}}, "HSE06": {"moments_and_shares": "Hirshfeld's and Voronoi's, in our DFT code", "nearest_atoms_of_the_replaced_atom_Å": {"C": [1.88, 1.88, 1.88, 1.89]}, "by_charge": {"+2": {"nearest_atoms_Å": {"C": [1.94, 1.94, 1.94, 1.95]}, "guest_off_its_site_Å": 0.05, "largest_move_of_a_host_atom_Å": 0.07, "the_cell's_moment_μB": 0, "highest_filled_orbital": {"eV": -0.32, "percent_on_the_guest": 1}, "lowest_empty_orbital": {"eV": 1.65, "percent_on_the_guest": 50}}, "+1": {"nearest_atoms_Å": {"C": [1.97, 1.98, 1.99, 2.01]}, "guest_off_its_site_Å": 0.07, "largest_move_of_a_host_atom_Å": 0.12, "the_cell's_moment_μB": 1, "moment_on_the_guest_μB": 0.75, "highest_filled_orbital": {"eV": 0.46, "percent_on_the_guest": 48}, "lowest_empty_orbital": {"eV": 1.94, "percent_on_the_guest": 54}}, "0": {"nearest_atoms_Å": {"C": [2.02, 2.02, 2.02, 2.07]}, "guest_off_its_site_Å": 0.09, "largest_move_of_a_host_atom_Å": 0.17, "the_cell's_moment_μB": 2, "moment_on_the_guest_μB": 1.5, "highest_filled_orbital": {"eV": 0.83, "percent_on_the_guest": 53}, "lowest_empty_orbital": {"eV": 3.17, "percent_on_the_guest": 20}}, "-1": {"nearest_atoms_Å": {"C": [2.05, 2.05, 2.08, 2.08]}, "guest_off_its_site_Å": 0.09, "largest_move_of_a_host_atom_Å": 0.2, "the_cell's_moment_μB": 3, "moment_on_the_guest_μB": 1.85, "highest_filled_orbital": {"eV": 2.51, "percent_on_the_guest": 25}, "lowest_empty_orbital": {"eV": 3.31, "percent_on_the_guest": 22}}}}, "DD-RSH-CAM": {"moments_and_shares": "Hirshfeld's and Voronoi's, in our DFT code", "nearest_atoms_of_the_replaced_atom_Å": {"C": [1.88, 1.88, 1.88, 1.89]}, "by_charge": {"+2": {"nearest_atoms_Å": {"C": [1.93, 1.94, 1.94, 1.94]}, "guest_off_its_site_Å": 0.05, "largest_move_of_a_host_atom_Å": 0.07, "the_cell's_moment_μB": 0, "highest_filled_orbital": {"eV": -0.33, "percent_on_the_guest": 1}, "lowest_empty_orbital": {"eV": 1.97, "percent_on_the_guest": 49}}, "+1": {"nearest_atoms_Å": {"C": [1.97, 1.98, 1.99, 2.0]}, "guest_off_its_site_Å": 0.06, "largest_move_of_a_host_atom_Å": 0.12, "the_cell's_moment_μB": 1, "moment_on_the_guest_μB": 0.77, "highest_filled_orbital": {"eV": 0.32, "percent_on_the_guest": 45}, "lowest_empty_orbital": {"eV": 2.23, "percent_on_the_guest": 53}}, "0": {"nearest_atoms_Å": {"C": [2.02, 2.02, 2.02, 2.06]}, "guest_off_its_site_Å": 0.08, "largest_move_of_a_host_atom_Å": 0.17, "the_cell's_moment_μB": 2, "moment_on_the_guest_μB": 1.53, "highest_filled_orbital": {"eV": 0.64, "percent_on_the_guest": 50}, "lowest_empty_orbital": {"eV": 3.42, "percent_on_the_guest": 19}}, "-1": {"nearest_atoms_Å": {"C": [2.04, 2.05, 2.07, 2.07]}, "guest_off_its_site_Å": 0.08, "largest_move_of_a_host_atom_Å": 0.2, "the_cell's_moment_μB": 3, "moment_on_the_guest_μB": 1.87, "highest_filled_orbital": {"eV": 2.5, "percent_on_the_guest": 24}, "lowest_empty_orbital": {"eV": 3.56, "percent_on_the_guest": 21}}}}}, "structure": {"host": {"relaxed_in": "r²SCAN", "relaxed_by": "our DFT code", "cell": {"a": 3.078, "c": 10.077}, "sites": [["Si", "2a", 0, 0, 0], ["Si", "2b", "1/3", "2/3", 0.2501], ["C", "2a", 0, 0, 0.1874], ["C", "2b", "1/3", "2/3", 0.4381]], "starting_structure": "a calculated one from the Alexandria database"}, "defect_in_r²SCAN": {"supercell_vectors_Å": [[0.0, 0.0, 10.077], [9.233, 5.331, 0.0], [0.0, 10.662, 0.0]], "the_16_nearest_atoms_from_the_guest_by_charge_Å": {"+2": [["C", 1.61, 0.93, -0.59], ["C", -1.61, 0.94, -0.59], ["C", 0.01, -1.86, -0.59], ["C", 0.0, 0.0, 1.96], ["C", 0.0, 0.0, -3.08], ["Si", -1.55, 0.9, -2.52], ["Si", 0.01, -1.8, -2.52], ["Si", 1.56, 0.9, -2.52], ["Si", -3.13, -0.02, 0.07], ["Si", -1.58, -2.7, 0.07], ["Si", -1.54, 2.73, 0.07], ["Si", 1.55, 2.72, 0.07], ["Si", 1.59, -2.7, 0.07], ["Si", 3.13, -0.02, 0.07], ["Si", -1.58, -0.91, 2.59], ["Si", 0.0, 1.83, 2.59]], "+1": [["C", 0.03, -1.9, -0.58], ["C", -1.63, 0.99, -0.6], ["C", 1.64, 0.96, -0.62], ["C", 0.0, -0.01, 2.02], ["C", 0.01, 0.01, -3.06], ["Si", 0.01, -1.8, -2.49], ["Si", -1.56, 0.92, -2.49], ["Si", 1.58, 0.92, -2.5], ["Si", -3.11, 0.01, 0.07], ["Si", -1.56, -2.69, 0.07], ["Si", 3.13, 0.01, 0.07], ["Si", 1.59, -2.7, 0.08], ["Si", 1.57, 2.72, 0.07], ["Si", -1.54, 2.74, 0.08], ["Si", 0.01, 1.81, 2.6], ["Si", 1.57, -0.89, 2.6]], "0": [["C", 1.69, 0.97, -0.59], ["C", 0.0, -1.95, -0.59], ["C", -1.69, 0.98, -0.59], ["C", 0.0, 0.0, 2.08], ["C", 0.0, 0.0, -3.01], ["Si", -1.58, 0.91, -2.45], ["Si", 0.0, -1.82, -2.45], ["Si", 1.58, 0.91, -2.45], ["Si", -3.12, 0.01, 0.09], ["Si", -1.55, -2.7, 0.09], ["Si", -1.56, 2.7, 0.09], ["Si", 1.57, 2.7, 0.1], ["Si", 1.56, -2.7, 0.09], ["Si", 3.12, 0.01, 0.09], ["Si", -1.55, -0.89, 2.63], ["Si", 0.0, 1.79, 2.63]]}}}, "notes": {"on all the methods": ["Charges from +2 to −4 were calculated, in a supercell of 96 atoms whose images lie 10.1 Å apart. There, at one mean-value k-point, away from Γ, VASP relaxed 81 defect structures with PBEsol, and then, with r²SCAN, the best at each charge that the defect held. A relaxation stops, often at its first step in the second functional, once it is predicted to gain under 4 meV more in the first or 8 meV in the second (16 after its first step), and that gain is counted. One that runs out of steps may have up to 50 meV left. The size correction (after Kumagai and Oba) uses a static permittivity of 9.8 to 10.4 by axis. Of the structures in PBEsol, 16 began from random distortions on the reported site, at charges of +2, +1, 0 and −1. Where PBEsol left other forms near the best there, the lowest few were relaxed in r²SCAN too. Last, five in PBEsol began from the best structure of a nearby charge. That stage found no clearly lower state that is counted. Each of two sites of Si had its own search through the charges. The numbers here are for the site Si1, on which the defect costs least in r²SCAN, to within 0.05 eV, at a charge of 0.", "The levels on the other site are only for information, and are from r²SCAN's energies in the first supercell, counted from HSE06's valence-band top. On Si2 it costs 0.05 eV more in mid-gap, and has (+2/+1) at 0.83 eV; (+1/0) at 1.36 eV.", "Only the nearest neighbours are listed, so longer bonds may be left out.", "An element's sites are numbered in the order in which the structure lists them.", "Every value leaves out spin–orbit coupling, which in r²SCAN hardly changes the host's gap.", "The host was relaxed with its symmetry kept. On a coarser k-mesh that both codes took, VASP's gap with the supercell's PAW files differs from our DFT code's in HSE06 by +0.004 eV (+0.1%), and in DD-RSH-CAM by +0.027 eV (+0.8%).", "DD-RSH-CAM's share of exact exchange comes from the electronic permittivity in r²SCAN, and wasn't made self-consistent. Fitted to the screening in the random-phase approximation on r²SCAN's bands, its inverse range is 1.45 Å⁻¹.", "The search can still miss a lower structure. In 91 settled defects of a random sample, twelve further random starting structures at each charge that they held lowered the least energy at some Fermi level by over 0.1 eV in 11, in r²SCAN's first supercell. The median of those falls was 0.4 eV (17% of the gap), and the largest 1.9 eV. Counting unstable charges too, 27 of 424 states fell by over 0.1 eV. This record's values include no such further random structures.", "To scale any error here, 0.1 eV is 3.2% of this crystal's gap in HSE06. The tests and other runs of ours that the methods' notes cite mostly used earlier builds of the programs."], "on r²SCAN": ["Aligned by the mean electrostatic potential, HSE06's valence-band top lies 0.48 eV below r²SCAN's, and its conduction-band bottom 0.05 eV above r²SCAN's, whose gap is 2.61 eV with the supercell's settings. Unless it is said below, a deep level stays put while those edges move, so its depth changes by that edge's shift.", "With r²SCAN, VASP also relaxed the states that are stable or nearly so in a larger supercell, of 184 atoms whose images lie 13.0 Å apart, and corrected them likewise. That changed their energies by −0.07 eV at +2, −0.05 eV at +1, −0.05 eV at 0 and −0.01 eV at −1. The results include those changes, while the structures and the relaxation that follows a capture are the first cell's. Any other charge takes the change of the nearest one that was repeated. Counting from the valence-band top, the first cell alone gave (+2/+1) at 0.79 eV; (+1/0) at 1.37 eV.", "No negative state was found to be stable in the gap (though the crossing (0/−1) lies only 0.06 eV inside the conduction band).", "At a charge of +2, it has 4 C at 1.95 Å, where Si had 4 C at 1.88 Å. At a charge of +1, with one unpaired electron and 84% of the atoms' spin on one Mo, it has 4 C at 1.99 to 2.02 Å, where Si had 4 C at 1.88 Å. At a charge of 0, with two unpaired electrons and 86% of the atoms' spin on one Mo, it has 4 C at 2.04 to 2.08 Å, where Si had 4 C at 1.88 Å.", "At a charge of +1 the defect can capture an electron from the conduction-band bottom, which frees 1.77 eV. The atoms then move, by 0.6 amu^½ Å in mass-weighted distance, and give 0.30 eV to phonons, so the emission peaks at 1.47 eV. Of that relaxation, 0.10 eV is the correction for the cell's size, mostly for the ions' polarisation beyond it. The motion and its forces are only those within the cell. By the forces that set off that motion, the phonons' mean energy is 93 meV, and so the Huang–Rhys factor is 3.2. That makes the band 0.39 eV wide at half its height in the cold, and 0.40 eV at 300 K. The two states' parabolas cross 1.8 eV up, which is the classical barrier to capture without light. Any error in HSE06's gap passes into these energies. Stiff modes rule the phonons' mean energy, so the Huang–Rhys factor is a lower bound. This isn't the light of a transition within Mo's own d or f shells, which wasn't calculated. In our tests of an earlier version of this method in GaN, emission peaks were 0.15 to 0.9 eV too low, or 4 to 26% of its gap.", "Where Mo has a partly filled d or f shell, its levels are less sure, since r²SCAN misplaces such a shell.", "With the Fermi level at the valence-band top, the formation energy is 14.63 eV at a charge of −3 and 19.26 eV at −4. By these runs those charges are never stable, and in a larger cell the defect may not keep them.", "HSE06 often makes so wide a gap too narrow, by a few tenths of an eV or, in the widest, by over 2 eV, so levels may lie further from one edge or both than is given, and one just inside the true gap may be missed. The edges' error also passes into the formation energies of charged states, and of those with a shallow or localised carrier.", "The chemical potentials rest on energies at 0 K in r²SCAN, by our DFT code, of the elements, the host and any competing phases, each relaxed within its symmetry and searched for lower magnetic states in small cells. Those phases were picked from lists of known and predicted crystals by earlier calculations and learned potentials' estimates, so one may have been missed. Unmeasured cells that seem to be only the host with a little of the guest weren't counted.", "The formation energy depends only on the difference between the two chemical potentials, and other pairs may give the same."], "on HSE06": ["Our DFT code then relaxed the perfect cell and eight of the defect's structures in HSE06, on the same lattice. The perfect cell's atoms hardly moved. The valence-band top and the gap of 3.14 eV are HSE06's by our DFT code for the crystal's own cell, whose atoms were relaxed likewise, but on a k-mesh and with its symmetry kept. That hardly changed the gap.", "At each structure's end our DFT code searched for a lower electronic state, with the net spin free. The atoms were held in that search, so it can miss a state that is lower only once they have moved. For the states that count it found none more than 0.03 eV lower.", "With r²SCAN, VASP also relaxed the states that are stable or nearly so in a larger supercell, of 184 atoms whose images lie 13.0 Å apart, and corrected them likewise. That changed their energies by −0.07 eV at +2, −0.05 eV at +1, −0.05 eV at 0 and −0.01 eV at −1. HSE06 wasn't run in that cell, and its energies at those charges are given the same changes. Any other charge takes the change of the nearest one that was repeated.", "As the Fermi level rises through the gap, the defect's charge goes from +2 to +1, then 0, then −1. (+2/+1) lies 0.55 eV above the valence-band top and 2.59 eV below the conduction-band bottom. (+1/0) lies 1.19 eV above the valence-band top and 1.95 eV below the conduction-band bottom. (0/−1) lies 3.05 eV above the valence-band top and 0.09 eV below the conduction-band bottom.", "Counting from the valence-band top, the study from r²SCAN's energies, in the same gap, has (+2/+1) at 0.80 eV; (+1/0) at 1.36 eV.", "At a charge of +2, it has 4 C at 1.94 Å, where Si had 4 C at 1.88 Å. At a charge of +1, with one unpaired electron and 75% of the atoms' spin on one Mo, it has 4 C at 1.97 to 2.01 Å, where Si had 4 C at 1.88 Å. At a charge of 0, with two unpaired electrons and 75% of the atoms' spin on one Mo, it has 4 C at 2.02 to 2.07 Å, where Si had 4 C at 1.88 Å. At a charge of −1, with three unpaired electrons and 62% of the atoms' spin on one Mo, it has 4 C at 2.05 to 2.08 Å, where Si had 4 C at 1.88 Å.", "The defect's own relaxation in HSE06 gained 0.01 eV at +2, 0.01 eV at +1, 0.01 eV at 0, 0.01 eV at −1, 0.01 eV at −2, 0.01 eV at −3 and 0.01 eV at −4.", "At a charge of +1 the defect can capture an electron from the conduction-band bottom, which frees 1.95 eV. The atoms then move, by 0.7 amu^½ Å in mass-weighted distance, and give 0.34 eV to phonons, so the emission peaks at 1.61 eV. Of that relaxation, 0.10 eV is the correction for the cell's size, mostly for the ions' polarisation beyond it. The motion and its forces are only those within the cell. By the forces that set off that motion, the phonons' mean energy is 96 meV, and so the Huang–Rhys factor is 3.6. That makes the band 0.43 eV wide at half its height in the cold, and 0.44 eV at 300 K. The two states' parabolas cross 1.9 eV up, which is the classical barrier to capture without light. Any error in HSE06's gap passes into these energies. Stiff modes rule the phonons' mean energy, so the Huang–Rhys factor is a lower bound. This isn't the light of a transition within Mo's own d or f shells, which wasn't calculated. This hybrid's light, as it's calculated here, wasn't checked against measurement.", "Where Mo has a partly filled d or f shell, its levels are less sure, since its starting structures and spins come from semilocal functionals, and a hybrid too can misplace such a shell.", "The level (0/−1) lies so near the conduction-band bottom that the charge −1 may not be stable. HSE06 often makes so wide a gap too narrow, by a few tenths of an eV or, in the widest, by over 2 eV, so levels may lie further from one edge or both than is given, and one just inside the true gap may be missed."], "on DD-RSH-CAM": ["Our DFT code then relaxed the perfect cell and eight of the defect's structures in DD-RSH-CAM, on the same lattice. The perfect cell's atoms hardly moved. The valence-band top and the gap of 3.34 eV are DD-RSH-CAM's by our DFT code for the crystal's own cell, whose atoms were relaxed likewise, but on a k-mesh and with its symmetry kept. That hardly changed the gap. DD-RSH-CAM's share of exact exchange falls from 100% at short range to 15% at long range, which is the inverse of the crystal's electronic permittivity, and is half way between at 0.3 Å.", "At each structure's end our DFT code searched for a lower electronic state, with the net spin free. The atoms were held in that search, so it can miss a state that is lower only once they have moved. For the states that count it found none more than 0.03 eV lower.", "With r²SCAN, VASP also relaxed the states that are stable or nearly so in a larger supercell, of 184 atoms whose images lie 13.0 Å apart, and corrected them likewise. That changed their energies by −0.07 eV at +2, −0.05 eV at +1, −0.05 eV at 0 and −0.01 eV at −1. DD-RSH-CAM wasn't run in that cell, and its energies at those charges are given the same changes. Any other charge takes the change of the nearest one that was repeated.", "As the Fermi level rises through the gap, the defect's charge goes from +2 to +1, then 0, then −1. (+2/+1) lies 0.64 eV above the valence-band top and 2.70 eV below the conduction-band bottom. (+1/0) lies 1.24 eV above the valence-band top and 2.10 eV below the conduction-band bottom. (0/−1) lies 3.17 eV above the valence-band top and 0.17 eV below the conduction-band bottom.", "Counting from the valence-band top, the study from r²SCAN's energies, in HSE06's gap of 3.1 eV, has (+2/+1) at 0.80 eV; (+1/0) at 1.36 eV. That puts (+2/+1) 2.33 eV and (+1/0) 1.77 eV below HSE06's conduction-band bottom.", "At a charge of +2, it has 4 C at 1.94 Å, where Si had 4 C at 1.88 Å. At a charge of +1, with one unpaired electron and 77% of the atoms' spin on one Mo, it has 4 C at 1.97 to 2.00 Å, where Si had 4 C at 1.88 Å. At a charge of 0, with two unpaired electrons and 76% of the atoms' spin on one Mo, it has 4 C at 2.02 to 2.06 Å, where Si had 4 C at 1.88 Å. At a charge of −1, with three unpaired electrons and 62% of the atoms' spin on one Mo, it has 4 C at 2.04 to 2.07 Å, where Si had 4 C at 1.88 Å.", "The defect's own relaxation in DD-RSH-CAM gained 0.01 eV at +2, 0.02 eV at +1, 0.01 eV at 0, 0.01 eV at −1, 0.01 eV at −2, 0.01 eV at −3 and 0.01 eV at −4.", "At a charge of +1 the defect can capture an electron from the conduction-band bottom, which frees 2.10 eV. The atoms then move, by 0.6 amu^½ Å in mass-weighted distance, and give 0.35 eV to phonons, so the emission peaks at 1.75 eV. Of that relaxation, 0.10 eV is the correction for the cell's size, mostly for the ions' polarisation beyond it. The motion and its forces are only those within the cell. By the forces that set off that motion, the phonons' mean energy is 96 meV, and so the Huang–Rhys factor is 3.6. That makes the band 0.43 eV wide at half its height in the cold, and 0.44 eV at 300 K. The two states' parabolas cross 2.2 eV up, which is the classical barrier to capture without light. Any error in DD-RSH-CAM's gap passes into these energies. Stiff modes rule the phonons' mean energy, so the Huang–Rhys factor is a lower bound. This isn't the light of a transition within Mo's own d or f shells, which wasn't calculated. This hybrid's light, as it's calculated here, wasn't checked against measurement.", "Where Mo has a partly filled d or f shell, its levels are less sure, since its starting structures and spins come from semilocal functionals, and a hybrid too can misplace such a shell."]}, "run_times": ["HSE06 single point, with a search for lower states, in our DFT code (96 atoms): 147 s on 8 vCPUs (AMD EPYC).", "HSE06 relaxation, with a search for lower states, in our DFT code (96 atoms): 65 s on 8 vCPUs (AMD EPYC).", "HSE06 band edges of the host in our DFT code, 2 runs (8 atoms): 6 to 9 s each on 16 vCPUs (AMD EPYC).", "HSE06 relaxation of the host's own cell in our DFT code (8 atoms): 11 s on 8 vCPUs (AMD EPYC).", "HSE06 relaxation, with a search for lower states, in our DFT code, 8 runs (96 atoms): 13 to 29 s each on one H200.", "DD-RSH-CAM single point, with a search for lower states, in our DFT code (96 atoms): 237 s on 8 vCPUs (AMD EPYC).", "DD-RSH-CAM relaxation, with a search for lower states, in our DFT code (96 atoms): 75 s on 8 vCPUs (AMD EPYC).", "DD-RSH-CAM band edges of the host in our DFT code, 2 runs (8 atoms): 7 to 9 s each on 16 vCPUs (AMD EPYC).", "DD-RSH-CAM relaxation of the host's own cell in our DFT code (8 atoms): 19 s on 8 vCPUs (AMD EPYC).", "DD-RSH-CAM relaxation, with a search for lower states, in our DFT code, 8 runs (96 atoms): 22 to 58 s each on one H200.", "HSE06 single point, with a search for lower states, in our DFT code (96 atoms): 15 s on one H200.", "DD-RSH-CAM single point, with a search for lower states, in our DFT code (96 atoms): 21 s on one H200.", "HSE06 single point of a reference in our DFT code, 2 runs (1 to 2 atoms): 7 to 22 s each on 8 vCPUs (AMD EPYC).", "r²SCAN single point, with a search for lower states, in our DFT code, 4 runs (96 atoms): 61 to 150 s each on 8 vCPUs (AMD EPYC, Intel Xeon).", "r²SCAN single point of a reference in our DFT code, 2 runs (1 to 2 atoms): 3 to 4 s each on 8 vCPUs (AMD EPYC).", "G₀W₀ of the host in our DFT code (8 atoms): 8 s on 16 vCPUs (AMD EPYC).", "G₀W₀ of a doped supercell in our DFT code (96 atoms): 33 s on 16 vCPUs (AMD EPYC)."]}